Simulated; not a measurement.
{"formula": "HfO2", "space_group": "Pnma", "property": "point defect", "of": {"defect": "O vacancy", "site": ["O", "4c", 0.4775, 0.25, 0.8404]}, "method": {"name": "DD-RSH-CAM supercell at one k-point, with the atoms held where r²SCAN left them after a search in PBEsol, and corrected for its size", "program": "VASP 6.6.1, with our DFT code for the band gap and the permittivities, and pydefect 0.10.1 for the correction", "known_error": "Seven anion vacancies' levels were 0.2 eV from measured ones on average."}, "notes": ["The remaining notes are on the crystal's structure and ground state.", "The gap in r²SCAN is typically 20 to 30% too narrow, by our tests."], "caution": "Some of these results are doubtful; see the notes after them.", "values": {"host_band_gap_eV": 5.66, "stable_charges": [2, 0], "further_charges_may_be_stable": true, "transition_levels": [{"charges": "+2/0", "above_valence_band_eV": 4.19, "below_conduction_band_eV": 1.47}]}, "structure": {"cell": {"a": 5.541, "b": 3.317, "c": 6.468}, "sites": [["Hf", "4c", 0.2479, 0.25, 0.109], ["O", "4c", 0.3602, 0.25, 0.4244], ["O", "4c", 0.4775, 0.25, 0.8404]], "relaxed_in": "r²SCAN", "starting_structure": "a calculated one from the Materials Project"}, "ground_state": {"method": "r²SCAN", "program": "our DFT code", "energy_above_hull_meV_per_atom": 116, "magnetic_order": "none"}, "notes_on_the_results": {"notes": ["Charges from +2 to 0 were calculated, in a supercell of 96 atoms whose images lie 10.8 Å apart. There, at one mean-value k-point, away from Γ, VASP relaxed seven defect structures with PBEsol, and then, with r²SCAN, the best at each charge that the defect held. A relaxation stops, often at its first step in the second functional, once it is predicted to gain under 4 meV more in the first or 8 meV in the second, and that gain is counted. One that runs out of steps may have up to 50 meV left. The size correction (after Kumagai and Oba) uses a static permittivity of 25 to 27 by axis. Of two sites it is on the one that is lowest at a charge of +2, by 0.09 eV in PBEsol. Its other charges were started only there, and on another site its levels may differ.", "VASP then ran DD-RSH-CAM on three of the defect's structures and on the perfect cell, with the atoms held. Those are the states that were stable in r²SCAN or might become so, and the hybrid hasn't tested any other charge. The valence-band top is the perfect cell's highest level, moved by r²SCAN's step from its k-point to the true top, and the gap of 5.7 eV is DD-RSH-CAM's by our DFT code. These values leave out spin–orbit coupling, which narrows the ground state's gap by 0.05 eV. DD-RSH-CAM's share of exact exchange falls from 100% at short range to 19% at long range, which is the inverse of the crystal's electronic permittivity, and is half way between at 0.3 Å. Where a band edge is made of d levels whose shell isn't full, DD-RSH-CAM's gap can be far too wide: by 1 to 3 eV in the monoxides from MnO to NiO (Liu et al., 2020, J. Phys.: Condens. Matter 32, 015502). In our tests it is 0.7 eV too wide in TiO₂, whose shell is empty, and in LiCoO₂, whose cobalt has no moment, it is 6.5 eV where HSE06 gives 4.2.", "As the Fermi level rises through the gap, the defect's charge goes from +2 to 0. (+2/0) lies 4.19 eV above the valence-band top and 1.47 eV below the conduction-band bottom. It takes more than one electron at once, but there the charge +1 lies 0.02 eV higher, so near that a negative U isn't shown. No negative state was found to be stable in the gap.", "Counting from the valence-band top, the study from r²SCAN's energies, in HSE06's gap of 5.0 eV, has (+2/+1) at 3.63 eV; (+1/0) at 3.66 eV. That puts (+2/+1) 1.35 eV and (+1/0) 1.32 eV below HSE06's conduction-band bottom.", "At a charge of +2, its 5 nearest Hf (at first 2.15 to 2.56 Å away) move about 0.15 Å outwards, and its 5 nearest O (at first 2.55 to 2.61 Å away) move by 0.1 to 0.3 Å inwards. At a charge of 0, its 5 nearest Hf (at first 2.15 to 2.56 Å away) move by under 0.05 Å on average, and its 5 nearest O (at first 2.55 to 2.61 Å away) move about 0.05 Å inwards.", "No run was made at a negative charge, since the search stops where PBEsol shows no level of the defect's own for more electrons, so such a state isn't ruled out.", "The remaining notes are on the crystal's structure and ground state.", "The crystal lies 116 meV per atom above another structure of this formula, a measured one (COD 1528988) in space group P2_1/c."]}, "run_times": {"this_property": ["Our DFT code, r²SCAN DFPT permittivity and Born charges with their ground state (12 atoms, 72 k-points, further k-points of its own for the field's response): 10 s on 16 vCPUs (AMD EPYC).", "Our DFT code, RPA@r²SCAN dielectric matrix at one q-point with its ground state (12 atoms, 4 k-points, 1,067 empty bands, 150 eV screening cutoff): 16 s on 16 vCPUs (Intel Xeon).", "Our DFT code, DD-RSH-CAM single point (12 atoms, 54 k-points): 26 s on 16 vCPUs (AMD EPYC).", "Our DFT code, r²SCAN single point (12 atoms, 72 k-points): 4 s on 4 vCPUs (Intel Xeon 6975P-C).", "Our DFT code, HSE06 single point (12 atoms, 54 k-points): 21 s on 16 vCPUs (AMD EPYC).", "Our DFT code, r²SCAN single point with band energies (12 atoms, 250 k-points, bands at 4 k-points): 8 s on 4 vCPUs (AMD EPYC 9R45).", "Our DFT code, r²SCAN DFPT Γ-point phonons, permittivity and Born charges with their ground state (12 atoms, 72 k-points, further k-points of its own for the field's response): 21 s on 16 vCPUs (AMD EPYC).", "pydefect, finite-size charge corrections, 9 runs: 2 to 4 s each on 4 vCPUs (AMD EPYC), summing to 25 s.", "Its runs, timed or not, include those on the perfect crystal, and the semilocal search for the defect's structures."]}}